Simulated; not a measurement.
{"formula": "YSc2Ni4Si4", "space_group": "Immm", "property": "plasma frequency and Fermi velocity", "method": {"name": "r²SCAN", "program": "The DFT code and BoltzTraP2 26.3.1", "known_error": "In our tests on 28 metals, its plasma frequencies missed the measured ones by 13% in the median and were mostly too high, most of all in the magnets Fe and FeSn, at 1.7 and 2.6 times the measured."}, "notes": ["BoltzTraP2 interpolated the bands from 4063 irreducible k-points. The sums over the Fermi surface are at 300 K, without spin–orbit coupling. The plasma frequency is Drude's, unscreened. All electrons are taken to have one mean free path λ, which isn't calculated. Correlations that make electrons heavier are left out."], "structure": {"cell": {"a": 3.864, "b": 6.546, "c": 12.711}, "sites": [["Y", "2a", 0, 0, 0], ["Sc", "4j", 0.5, 0, 0.3736], ["Ni", "8l", 0, 0.3031, 0.3219], ["Si", "4h", 0, 0.1821, 0.5], ["Si", "4i", 0, 0, 0.2236]], "relaxed_in": "r²SCAN", "starting_structure": "a calculated one from the Open Quantum Materials Database"}, "values": {"plasma_frequency_eV": 2.72, "rms_fermi_velocity_1e5_m_per_s": 3.3, "resistivity_times_mean_free_path_1e-16_ohm_m2": 24.1, "lowest_plasma_frequency_eV": 2.0, "highest_plasma_frequency_eV": 3.38, "resistivity_times_mean_free_path_along_best_axis_1e-16_ohm_m2": 17.5, "resistivity_times_mean_free_path_along_worst_axis_1e-16_ohm_m2": 37.2}, "ground_state": {"method": "r²SCAN", "program": "dft", "energy_above_hull_meV_per_atom": 23, "magnetic_order": "none"}, "notes_on_the_results": {"notes": ["The plasma frequency is 3.38 eV along a, 2.60 along c and 2.00 along b, with a root mean square of 2.72. On their own k-mesh, these sums have 0.38 states per eV and atom at the Fermi level.", "The resistivity times λ is 17.5 × 10⁻¹⁶ Ω m² along a, 24.7 along c and 37.2 along b, with a harmonic mean of 24.1."]}, "run_times": {"this_property": ["r²SCAN single point with band energies, 13 runs (11 atoms, 300 k-points): from 9 s (bands at 93 k-points) to 26 s (bands at 1,016 k-points) on 16 vCPUs (AMD EPYC), summing to 3.6 min.", "BoltzTraP2, band interpolation and Boltzmann transport, 4 runs (11 atoms, 6 bands): from 4 s (93 irreducible k-points) to 18 s (1,513 irreducible k-points) on 4 vCPUs (AMD EPYC), summing to 33 s.", "BoltzTraP2, band interpolation and Boltzmann transport (11 atoms, 6 bands, 4,063 irreducible k-points): 57 s on 32 vCPUs (AMD EPYC).", "Together these used 91 vCPU-minutes."]}}